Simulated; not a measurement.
{"formula": "Ca2MgIn2", "space_group": "C2/m", "property": "orbital make-up of the electronic states", "method": {"name": "r²SCAN, with Löwdin's projections of the states", "program": "our DFT code", "known_error": "In our tests on 61 crystals, our DFT code and VASP agreed within 0.05 eV on a centre and 1 point on a share nine times in ten, but another choice of orbitals often changes a share by 10 to 60% of itself, and typically moves a centre by 0.1 eV, or by 0.3 for an early metal's d and 0.7 for a metal's p."}, "notes": ["Our DFT code projects the states on free atoms' orbitals, made orthogonal by Löwdin's method, and our own script averages over energy, so counts and shares are approximate.", "A shell's centre is the mean energy of the middle 80% of its filled states, over all its element's atoms, and its marks are the means around their 10% and 90% points. Its count includes its share of the bonds, so a formally empty shell has one too.", "Energies are from the Fermi level, and states are counted down to −17 eV. A shell may have gaps between its marks, so its centre is a mean and needn't be a level. Weight in a distant band can pull a mark far out, and the centre too.", "Densities of states are of both spins, and are converged to about 5%, except beside narrow peaks and in dips. Those at the Fermi level are averaged over about 0.1 eV, so beside a steep edge they take in its tail.", "The rest of the states lies in shells that aren't named, such as most elements' outer s, or in no orbital, as between the atoms. Most metals' empty p shells aren't projected on, so their neighbours' counts and shares take in part of that weight.", "The empty d shell of Ca is projected on for the shares, and not for the counts.", "The d shell of Ca is wide enough to take in part of the neighbours' states, so its weight at the Fermi level can be too high.", "These states are calculated without spin–orbit coupling, which would split In 5p."], "values": {"filled_shells": {"In 5s": {"electrons_per_atom": 1.5, "centre_eV": -5.37, "lower_mark_eV": -7.0, "upper_mark_eV": -2.2}, "In 5p": {"electrons_per_atom": 3.2, "centre_eV": -1.49, "lower_mark_eV": -4.1, "upper_mark_eV": -0.3}}, "states_at_the_fermi_level_per_eV_per_atom": 0.52, "mean_states_per_eV_per_atom_in_ranges_from_the_fermi_level": {"−1.5 to 0 eV": 0.62, "−0.3 to 0 eV": 0.66, "0 to 0.3 eV": 0.45, "0 to 1.5 eV": 0.49}, "shares_at_the_fermi_level_percent": {"In 5p": 58, "Ca 3d": 32, "In 5s": 2, "the rest": 7}, "states_at_the_fermi_level_per_eV_per_atom_of_its_element": {"Ca 3d": 0.42, "In 5s": 0.029, "In 5p": 0.75}}, "structure": {"cell": {"a": 11.908, "b": 4.854, "c": 11.259, "beta": 116.48}, "sites": [["Ca", "4i", 0.0056, 0, 0.3301], ["Ca", "4i", 0.1785, 0, 0.0975], ["Mg", "4i", 0.2789, 0, 0.6358], ["In", "4i", 0.3652, 0, 0.4184], ["In", "4i", 0.4785, 0, 0.1197]], "relaxed_in": "r²SCAN", "starting_structure": "a calculated one from the Alexandria database"}, "ground_state": {"method": "r²SCAN", "program": "our DFT code", "energy_above_hull_meV_per_atom": 39, "magnetic_order": "none"}, "notes_on_the_results": {"notes": ["Within 1.5 eV of the Fermi level the density of states, per eV and atom and averaged over about 0.1 eV, is highest (0.72) at −0.25 eV. Within 1.5 eV of the Fermi level it is lowest (0.39) at +0.55 eV."]}, "run_times": {"this_property": ["Our DFT code, r²SCAN single point with density of states, 2 runs (10 atoms, 8×8×8 k-mesh, 15×15×15 k-mesh for the density of states): 99 s to 2.0 min each on 16 vCPUs (AMD EPYC).", "Of these, the runs added for the analysis of the shells (methods run: r²SCAN) used 31 vCPU-minutes.", "Of these, the runs added for the analysis of the Fermi level (methods run: r²SCAN) used 26 vCPU-minutes.", "A calculation may also rest on runs that weren't added for it."]}}